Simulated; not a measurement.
{"formula": "Sc2TiCo3", "space_group": "Cmmm", "property": "magnetocrystalline anisotropy and orbital moments", "method": {"name": "r²SCAN with spin–orbit coupling, in the projected form, by second variation, summed by tetrahedra", "program": "dft", "known_error": "On 20 ferromagnetic metals in our tests, given their measured structures and orders, it had the measured easy direction for 16 and the anisotropy constant within a factor of two for 10, but another order can reverse its sign. r²SCAN has no unique form for spins that can tilt. On 60 random magnets with small cells, in the DFT code but with smearing, older PAW data and coarser k-meshes, the spin–orbit part in its multicollinear form, which we trust less, differed from the projected form's by a median of 21%, and had the other sign for 6. In the projected form, second variation came within 10% of self-consistent runs for 56 of the 58 of those that had both."}, "notes": ["The anisotropy is for 0 K, and includes the dipolar energy. We haven't tested the orbital moments against measurements.", "An element's sites are numbered as they come in the structure.", "The remaining notes are on the crystal's structure and ground state.", "r²SCAN puts the magnetic metals Cr, Fe and Co too low in energy beside many of their compounds, so one that has been made can seem unstable, most of all where that element is among its competing phases.", "r²SCAN can give a metal moments that are too large, or that the real one lacks, and can choose the wrong order."], "caution": "Some of these results are doubtful; see the notes after them.", "values": {"anisotropy_constant_MJ_per_m3": 0.0033, "anisotropy_energy_meV_per_magnetic_atom": 0.0006, "easy_axis": "c", "hard_axis": "b", "direction_is_clear_of_the_k_point_error": false, "spin_magnetisation_T": 0.18, "orbital_moments_μB": {"spins along c": {"Sc": -0.009, "Ti": -0.016, "Co1": 0.042, "Co2": 0.042}, "spins along a": {"Sc": -0.009, "Ti": -0.016, "Co1": 0.041, "Co2": 0.041}}}, "structure": {"cell": {"a": 4.379, "b": 13.116, "c": 3.075}, "sites": [["Sc", "4i", 0, 0.3335, 0], ["Ti", "2a", 0, 0, 0], ["Co", "2c", 0.5, 0, 0.5], ["Co", "4j", 0, 0.1561, 0.5]], "relaxed_in": "r²SCAN", "starting_structure": "a calculated one from the Alexandria database"}, "ground_state": {"method": "r²SCAN", "program": "dft", "energy_above_hull_meV_per_atom": 7, "magnetic_order": "ferrimagnetic"}, "notes_on_the_results": {"notes": ["Spin–orbit coupling is added to the collinear state by second variation. In r²SCAN the spin moments within atomic spheres are Sc −0.30, Ti −0.56, Co1 1.28, Co2 1.24 μB. The magnetic atoms are taken to be those of Co1 and Co2.", "The easiest direction comes out as c. Spins along a cost 0.0006 meV per magnetic atom more, and along b, the hardest, 0.0055. The barrier between the first two is K = 0.0033 MJ/m³, to within about 0.0066 from the k-points and how they are summed. K is too near its error, so which direction is easier isn't settled.", "In meV per magnetic atom, the energy along a less that along c is made of +0.0008 from spin–orbit coupling in second variation with smearing, +0.0002 from removing the smearing and −0.0003 from the dipolar fields between the atoms (without a sample's shape). Half the change in each element's spin–orbit energy is Sc +0.0004, Ti +0.0011, Co −0.0007. That splits what two elements cause together equally between them, and would add up to the first part if second order were exact.", "Orbital moments are means over a site's atoms, projected on orthogonalised (Löwdin) atomic orbitals, in second variation, and positive where parallel to the atom's spin.", "The anisotropy field 2|K|/M would be 0.048 T and the hardness 0.37, but no field, magnetic hardness or energy product is given as a value, since K's sign isn't settled.", "The dipolar part is summed over the spin density of the run without spin–orbit coupling. It leaves out each atom's field on itself, taking an atom to be all the points that lie nearest to it. With touching spheres as the atoms, it would be −0.0004 meV per magnetic atom, in place of −0.0003.", "In its projected form, r²SCAN sees the spin density only along the direction that is being tested, so a tilt of the spins away from that direction has no exchange field.", "The finest k-mesh has 3,840 points. The directions' energies are summed on it by tetrahedra, which have no smearing but converge more slowly with the k-mesh. The density, the spin and orbital moments and the elements' shares have a Gaussian smearing of 0.1 eV. The PAW data and the cutoff, of 561 eV, are the defaults of the DFT code."]}, "run_times": {"this_property": ["r²SCAN single point (6 atoms, 480 k-points, spin-polarised): 25 s on 4 vCPUs (Intel Xeon).", "NumPy and SciPy, dipolar sum over the spin density: 3 s on 4 vCPUs (Intel Xeon).", "r²SCAN single point with force-theorem magnetic anisotropy, continued from the converged state (6 atoms, 480 k-points, 3,840-point k-mesh for the non-self-consistent bands, spin-polarised): 3.6 min on 4 vCPUs (Intel Xeon).", "Together these used 16 vCPU-minutes."]}}